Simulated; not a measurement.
{"formula": "NaAl11O17", "space_group": "R3m", "property": "effective masses", "method": {"name": "r²SCAN without spin–orbit coupling or phonons, as the bare bands' conductivity masses, averaged over each edge's carriers at 300 K", "program": "The DFT code and BoltzTraP2 26.3.1", "known_error": "We have no test on bands as narrow as its holes', whose masses depend strongly on the functional, and whose real carriers often hop as small polarons, while in our tests the electrons' masses of 12 semiconductors were 8% off HSE06's."}, "notes": ["A carrier's mass is the harmonic mean over directions.", "The distance to the next band is the least at one k-point, among the states within 0.1 eV of the edge.", "Coordinates of k are in the reciprocal axes of the conventional cell.", "The remaining notes are on the crystal's structure and ground state.", "The gap in r²SCAN is typically 20 to 30% too narrow, by our tests."], "values": {"electron_mass_mₑ": 0.47, "electron_masses_by_direction_mₑ": {"in the ab plane": 0.47, "along c": 0.45}, "electron_density_of_states_mass_mₑ": 0.46, "effective_density_of_conduction_states_at_300_K_per_cm3": 7.8e+18, "conduction_bottom_at": "Γ", "distance_to_the_next_conduction_band_eV": 1.37, "hole_mass_mₑ": 19, "hole_masses_by_direction_mₑ": {"in the ab plane": 17, "along c": 24}, "hole_density_of_states_mass_mₑ": 20, "effective_density_of_valence_states_at_300_K_per_cm3": 2.2e+21, "valence_top_at": "zone-boundary point k = (0, 0, 1.5)", "distance_to_the_next_valence_band_eV": 0.0}, "structure": {"cell": {"a": 5.597, "c": 33.875}, "sites": [["Na", "3a", 0, 0, -0.0001], ["Al", "3a", 0, 0, 0.1754], ["Al", "3a", 0, 0, 0.2746], ["Al", "3a", 0, 0, 0.3743], ["Al", "3a", 0, 0, 0.475], ["Al", "3a", 0, 0, 0.8249], ["Al", "9b", 0.1653, 0.8347, 0.5627], ["Al", "9b", 0.1672, 0.8328, 0.754], ["O", "3a", 0, 0, 0.1215], ["O", "3a", 0, 0, 0.3246], ["O", "3a", 0, 0, 0.528], ["O", "3a", 0, 0, 0.7306], ["O", "3a", 0, 0, 0.9203], ["O", "9b", 0.156, 0.844, 0.8579], ["O", "9b", 0.1629, 0.8371, 0.0607], ["O", "9b", 0.1677, 0.8323, 0.2541], ["O", "9b", 0.1761, 0.8239, 0.458]], "relaxed_in": "r²SCAN", "starting_structure": "a calculated one from the Materials Project"}, "ground_state": {"method": "r²SCAN", "program": "dft", "energy_above_hull_meV_per_atom": 17, "magnetic_order": "none"}, "notes_on_the_results": {"notes": ["Two bands meet at the valence top, to within 5 meV."]}, "run_times": {"this_property": ["r²SCAN single point with band energies, 5 runs (29 atoms, 32 k-points): from 9 s (bands at 32 k-points) to 1.7 min (bands at 320 k-points) on 16 vCPUs (Intel Xeon), summing to 3.2 min.", "BoltzTraP2, band interpolation and Boltzmann transport (29 atoms, 5 bands, 132 irreducible k-points): 3 s on 4 vCPUs (Intel Xeon).", "Together these used 52 vCPU-minutes."]}}